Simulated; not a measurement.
{"formula": "MnCO3", "space_group": "Pnma", "property": "orbital make-up of the electronic states", "method": {"name": "r²SCAN+U (U = 1.7 eV on Mn), with Löwdin's projections of the states", "program": "our DFT code", "known_error": "In our tests on eleven compounds of Cr to Ni, VASP's U, which acts on other orbitals than our DFT code's, gave the d states 1 to 9 points more of the valence edge, in one made the lowest empty state another band's, and moved the d states' centre up by up to 0.4 eV and the anion's p down by up to 0.6 in the five where those were compared, while another choice of orbitals often changes a share by 10 to 60% of itself."}, "notes": ["Our DFT code projects the states on free atoms' orbitals, made orthogonal by Löwdin's method, and our own script averages over energy, so counts and shares are approximate.", "A shell's centre is the mean energy of the middle 80% of its filled states, over all its element's atoms, and its marks are the means around their 10% and 90% points. Its count includes its share of the bonds, so a formally empty shell has one too.", "What a shell has below the lowest energy that is counted, as in the 2s bands of N, O and F, is left out, so its count can be short.", "Energies are from the valence-band top, and states are counted down to −12 eV. A shell may have gaps between its marks, so its centre is a mean and needn't be a level. Weight in a distant band can pull a mark far out, and the centre too.", "The U lowers the filled states of the shell that it acts on and raises the empty ones, so these figures depend on its size.", "The shares of the highest filled and the lowest empty state are means over any states that are degenerate with them. Those within 0.3 eV can differ, since a flatter band nearby can outweigh that state.", "The rest of the states lies in shells that aren't named, such as most elements' outer s, or in no orbital, as between the atoms. Most metals' empty p shells aren't projected on, so their neighbours' counts and shares take in part of that weight.", "The remaining notes are on the crystal's structure and ground state.", "In our tests on oxides of divalent Mn or Ni, the gap in r²SCAN with a U was mostly too narrow, by up to 1.8 eV.", "r²SCAN+U can choose the wrong magnetic order, or give one to a crystal that really has none."], "structure": {"cell": {"a": 6.133, "b": 7.865, "c": 4.414}, "sites": [["Mn", "4a", 0, 0, 0], ["C", "4c", 0.134, 0.25, 0.4915], ["O", "4c", 0.0456, 0.25, 0.2288], ["O", "8d", 0.1815, 0.1081, 0.6216]], "relaxed_in": "r²SCAN+U (U = 1.7 eV on Mn)", "starting_structure": "a calculated one from the Open Quantum Materials Database"}, "values": {"filled_shells": {"Mn 3d": {"electrons_per_atom": 5.2, "centre_eV": -2.23, "lower_mark_eV": -4.7, "upper_mark_eV": -0.4}, "C 2p": {"electrons_per_atom": 1.4, "centre_eV": -7.23, "lower_mark_eV": -8.0, "upper_mark_eV": -5.3}, "O 2p": {"electrons_per_atom": 4.9, "centre_eV": -4.38, "lower_mark_eV": -8.4, "upper_mark_eV": -1.1}}, "shares_within_0.3_eV_of_the_valence_band_top_percent": {"Mn 3d": 50, "O 2p": 46, "the rest": 3}, "shares_within_0.3_eV_of_the_conduction_band_bottom_percent": {"C 2p": 38, "Mn 3d": 29, "O 2p": 21, "the rest": 12}, "shares_of_the_highest_filled_state_percent": {"O 2p": 56, "Mn 3d": 42, "the rest": 2}, "shares_of_the_lowest_empty_state_percent": {"C 2p": 41, "Mn 3d": 26, "O 2p": 23, "the rest": 9}}, "ground_state": {"method": "r²SCAN+U", "program": "our DFT code", "energy_above_hull_meV_per_atom": 32, "magnetic_order": "antiferromagnetic"}, "notes_on_the_results": {"notes": ["The remaining notes are on the crystal's structure and ground state.", "The crystal lies 32 meV per atom above another structure of this formula, a measured one (COD 2101387) in space group R-3c."]}, "run_times": {"this_property": ["Our DFT code, r²SCAN+U single point with density of states (20 atoms, 96 k-points, 819-point k-mesh for the density of states, spin-polarised): 62 s on 16 vCPUs (AMD EPYC)."]}}